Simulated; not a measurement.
{"property": "core-level binding energies and their shifts (XPS)", "surface": "bare TiN(100)", "species": "What this step leaves on the surface.", "step": "Further dissociation, on bare TiN(100): first Si₂Cl₆ dissociates at its bond to SiCl₃; and in this step the fragment gives Cl to the face", "equation": "SiCl₃* → SiCl₂* + Cl*", "notation": "A star marks what is bound to the surface. SiCl₃ is trichlorosilyl.", "molecules": ["Si₂Cl₆, hexachlorodisilane (HCDS)"], "structure_from": "r²SCAN+rVV10 in our DFT code relaxed it, after a search with a learned potential. In that functional the step's energy is -0.02 eV, where a negative one is downhill. That doesn't show that the step occurs, and the product may have lower forms.", "series": ["Core levels after a step on several surfaces: first Si₂Cl₆ dissociates at its bond to SiCl₃; and in this step the fragment gives Cl to the face, changing the surface"], "slab": "The slab was cut from the bulk crystal, with 4 atomic layers. The lowest 2 are held at the bulk's places. Here its cell has 52 Ti, 52 N, 2 Si and 6 Cl in all, on 1.16 nm², which makes 0.86 of the added species per nm².", "definition": "A binding energy is the energy that takes one electron out of that atom's core shell, with the other electrons relaxed and the nuclei held, as in the main line of an X-ray photoelectron spectrum (XPS). It counts from the Fermi level. For a shift from a gas, the clean face's work function is added. A shift is this line less the other, so that a positive one is a higher binding energy. Its initial-state part is the change in the depth of the shell's Kohn–Sham level without a hole, and its final-state part is the rest, which is negative where the hole is better screened. Satellites, multiplets and vibrations are left out.", "method": "Plane-wave PAW DFT in VASP 6.6.1, in r²SCAN, RPBE and PBEsol, all on that one structure, with a cutoff of 450 eV, real-space projectors, Gaussian smearing of 0.15 eV, a Γ-centred 3×3 mesh, and the Coulomb kernel cut off across the vacuum. The PAW files are Ti_sv, N_GW, Si_GW and Cl_GW. Each energy is the difference of two self-consistent total energies, with and without the hole (ΔSCF). The hole is spherical and has no spin, and the rest of the core is frozen. The runs have no spin. The electron goes to the Fermi level. Our own classical correction, for a charge and its mirror image with the calculated dipole, takes out the repulsion of the hole's periodic images. Charges are Bader's, from critic2, and count the hole's own. They're only a rough guide to a shift, since a hole makes its atom's basin swell, and the border between two atoms of one element moves easily. So a species' gain of Bader electrons overstates what the hole draws from the slab, most of all where its atom is bonded to the surface. A bond here is a distance within about 0.4 Å of the sum of two covalent radii.", "scale": "The calculation gives only differences, so each functional is made to match one measured line of each element, which no shift depends on: Si 2p3/2 at 107.1 eV in SiH4 gas (our estimate from the 107.3 eV that Ozaki et al., 2016 give for Si 2p, which we take for the doublet's centre); Cl 2p3/2 at 207.39 eV in HCl gas (as given by Beach, 1985); Ti 2p3/2 at 453.8 eV from the Fermi level in titanium (as given by the X-Ray Data Booklet); N 1s at 405.52 eV in NH3 gas (as given by Jana and Herbert, 2023).", "known_errors": "Our lab check was on faces of metals, clean and with atoms or small molecules. r²SCAN missed 19 measured shifts of the substrate's own top atoms by 0.07 eV on average, or 20% of their mean size (RPBE by 0.06 eV and PBEsol by 0.06 eV), and by 0.1 at most, and had the right sign in 15 of the 15 of 0.2 eV or more. It missed 34 binding energies by 0.20 eV on average, or 0.05% (RPBE by 0.26 eV and PBEsol by 0.27 eV), and by 0.7 at most. In a change of those from one species or surface to another it missed by 0.29 eV, or 23% of the changes' mean size. That met our own marks. It had no case like this one, with such a species on this sort of substrate, so these values' errors may be larger. The scale of Ti is set in a metallic crystal, and carries over to other materials less well. On such scales r²SCAN's binding energies of gases were off from measurements by -0.1 to +0.1 eV for Sn, -1.2 to -0.3 eV for Ti, -1.1 to -0.3 eV for Cr, +0.3 to +0.4 eV for Fe and +0.2 to +0.9 eV for Co (at most 0.3%), and no other element was tested. A distance between such a line and another element's has that error too, and shifts between like compounds should be surer. On the molecules by which we chose the PAW files, r²SCAN's shifts differed on average from those of all-electron PySCF, whose whole core relaxes, by 0.18 eV for Si (7%; 6 molecules; 0.11 eV in the final-state part alone), 0.09 eV for Cl (3%; 7 molecules; 0.03 eV in the final-state part alone), 0.09 eV for Ti (3%; 3 molecules; 0.10 eV in the final-state part alone) and 0.04 eV for N (1%; 8 molecules; 0.02 eV in the final-state part alone). In tests on Al, Cu or Ru, a line moved by 0.02 eV on average and 0.07 at most with the holes twice as far apart, at the same coverage (6 holes, in PBEsol); by 0.01 eV on average and 0.02 at most with a finer k-mesh (6 holes, in PBEsol); by 0.04 eV on average and 0.14 at most with a cutoff of 600 eV and exact projectors (6 holes, in r²SCAN). At the top of a tall species the holes' distance moved one by 0.11 eV. No thicker slab of a metal was tested. No shift of a surface species from a free molecule was checked against measurements, and such a one also has the error of the face's vacuum level. The lines are for this coverage, and include the field of the species in the other cells. In three PBEsol tests outside metals, a quarter of the coverage moved a line by 0.14 to 0.37 eV, or 14 to 27% of the species' change to the vacuum level. A line also depends on its structure: bonds 0.02 Å shorter moved one molecule's Hf 4f by 0.22 eV.", "doubts_on_the_structure": ["The program warned of the electronic state or energy of the path's end (density in vacuum)."], "substrate": {"about": "Its own lines are of a hole in a supercell of 128 atoms of the bulk crystal, at the slab's calculated lattice. The scales' crystals have lattices of their own, so even a pure metal's line can differ a little from the one that sets its scale.", "binding_energy_eV": {"Ti 2p3/2": {"r²SCAN": 454.73, "RPBE": 454.75, "PBEsol": 454.76}, "N 1s": {"r²SCAN": 397.22, "RPBE": 397.22, "PBEsol": 397.43}}, "clean_face's_work_function_eV": {"r²SCAN": 2.71, "RPBE": 2.63, "PBEsol": 2.91}, "work_function_with_the_species_in_r²SCAN_eV": 4.65}, "lines": [{"line": "Si 2p3/2", "atom": "Si1", "which_is": "Si in Cl2Si, bonded to 2 Cl, and to N and Ti of the surface", "atoms_like_it_with_itself": 1, "bond_lengths_ang": {"Cl": [2.14, 2.14], "surface N": [1.82], "surface Ti": [2.46]}, "height_over_the_clean_face's_outermost_heavy_atom_ang": 1.8, "binding_energy_eV": {"r²SCAN": 101.14, "RPBE": 101.03, "PBEsol": 101.1}, "shifts": [{"from": "free Si2Cl6's Si bonded to 3 Cl and Si", "eV": {"r²SCAN": -5.34, "RPBE": -5.29, "PBEsol": -5.04}, "initial-state_part_in_r²SCAN_eV": -2.78, "final-state_part_in_r²SCAN_eV": -2.56}], "in_r²SCAN": {"bader_charge_without_and_with_the_hole_e": [1.66, 1.2], "species'_gain_of_bader_electrons_with_the_hole": 1.02, "correction_for_the_hole's_images_already_included_eV": 0.0}}, {"line": "Cl 2p3/2", "atom": "Cl2", "which_is": "Cl, bonded to Ti of the surface", "atoms_like_it_with_itself": 1, "bond_lengths_ang": {"surface Ti": [2.31]}, "height_over_the_clean_face's_outermost_heavy_atom_ang": 2.4, "binding_energy_eV": {"r²SCAN": 197.89, "RPBE": 197.88, "PBEsol": 197.86}, "shifts": [{"from": "free Si2Cl6's Cl bonded to Si", "eV": {"r²SCAN": -5.86, "RPBE": -5.83, "PBEsol": -5.66}, "initial-state_part_in_r²SCAN_eV": -3.49, "final-state_part_in_r²SCAN_eV": -2.37}], "in_r²SCAN": {"bader_charge_without_and_with_the_hole_e": [-0.65, 0.0], "species'_gain_of_bader_electrons_with_the_hole": 0.49, "correction_for_the_hole's_images_already_included_eV": -0.03}}, {"line": "Si 2p3/2", "atom": "Si3", "which_is": "Si in Cl3Si, bonded to 3 Cl, and to Ti of the surface", "atoms_like_it_with_itself": 1, "bond_lengths_ang": {"Cl": [2.07, 2.19, 2.19], "surface Ti": [2.62]}, "height_over_the_clean_face's_outermost_heavy_atom_ang": 2.4, "binding_energy_eV": {"r²SCAN": 101.9, "RPBE": 101.77, "PBEsol": 101.8}, "shifts": [{"from": "free Si2Cl6's Si bonded to 3 Cl and Si", "eV": {"r²SCAN": -4.57, "RPBE": -4.56, "PBEsol": -4.35}, "initial-state_part_in_r²SCAN_eV": -2.47, "final-state_part_in_r²SCAN_eV": -2.1}], "in_r²SCAN": {"bader_charge_without_and_with_the_hole_e": [1.59, 1.1], "species'_gain_of_bader_electrons_with_the_hole": 0.79, "correction_for_the_hole's_images_already_included_eV": -0.02}}, {"line": "Cl 2p3/2", "atom": "Cl4", "which_is": "Cl in Cl3Si, bonded to Si, and to Ti of the surface", "atoms_like_it_with_itself": 2, "bond_lengths_ang": {"Si": [2.19], "surface Ti": [2.7]}, "height_over_the_clean_face's_outermost_heavy_atom_ang": 2.6, "binding_energy_eV": {"r²SCAN": 199.81, "RPBE": 199.69, "PBEsol": 199.68}, "shifts": [{"from": "free Si2Cl6's Cl bonded to Si", "eV": {"r²SCAN": -3.94, "RPBE": -4.01, "PBEsol": -3.84}, "initial-state_part_in_r²SCAN_eV": -1.77, "final-state_part_in_r²SCAN_eV": -2.17}], "in_r²SCAN": {"bader_charge_without_and_with_the_hole_e": [-0.74, -0.07], "species'_gain_of_bader_electrons_with_the_hole": 0.53, "correction_for_the_hole's_images_already_included_eV": -0.04}}, {"line": "Cl 2p3/2", "atom": "Cl5", "which_is": "Cl in Cl3Si, bonded to Si", "atoms_like_it_with_itself": 1, "bond_lengths_ang": {"Si": [2.07]}, "height_over_the_clean_face's_outermost_heavy_atom_ang": 4.3, "doubt": "The hole draws much of an electron from the slab, although it lies over 4 Å above the surface. That state may be weak in a spectrum, whose main line would then lie higher.", "binding_energy_eV": {"r²SCAN": 199.76, "RPBE": 199.66, "PBEsol": 199.64}, "shifts": [{"from": "free Si2Cl6's Cl bonded to Si", "eV": {"r²SCAN": -3.99, "RPBE": -4.04, "PBEsol": -3.88}, "initial-state_part_in_r²SCAN_eV": -2.21, "final-state_part_in_r²SCAN_eV": -1.78}], "in_r²SCAN": {"bader_charge_without_and_with_the_hole_e": [-0.74, -0.05], "species'_gain_of_bader_electrons_with_the_hole": 0.61, "correction_for_the_hole's_images_already_included_eV": -0.14}}, {"line": "Cl 2p3/2", "atom": "Cl6", "which_is": "Cl in Cl2Si, bonded to Si, and to Ti of the surface", "atoms_like_it_with_itself": 2, "bond_lengths_ang": {"Si": [2.14], "surface Ti": [2.74]}, "height_over_the_clean_face's_outermost_heavy_atom_ang": 2.6, "binding_energy_eV": {"r²SCAN": 199.85, "RPBE": 199.73, "PBEsol": 199.73}, "shifts": [{"from": "free Si2Cl6's Cl bonded to Si", "eV": {"r²SCAN": -3.9, "RPBE": -3.97, "PBEsol": -3.78}, "initial-state_part_in_r²SCAN_eV": -1.52, "final-state_part_in_r²SCAN_eV": -2.38}], "in_r²SCAN": {"bader_charge_without_and_with_the_hole_e": [-0.75, -0.08], "species'_gain_of_bader_electrons_with_the_hole": 0.6, "correction_for_the_hole's_images_already_included_eV": -0.02}}, {"line": "Ti 2p3/2", "atom": "Ti7", "which_is": "surface Ti bonded to 5 N, and to Cl of the species", "atoms_like_it_with_itself": 5, "bond_lengths_ang": {"N": [2.07, 2.09, 2.1, 2.14, 2.14], "species Cl": [2.7]}, "height_over_the_clean_face's_outermost_heavy_atom_ang": -0.1, "binding_energy_eV": {"r²SCAN": 454.89, "RPBE": 454.88, "PBEsol": 454.88}, "shifts": [{"from": "the substrate's own line", "eV": {"r²SCAN": 0.16, "RPBE": 0.13, "PBEsol": 0.13}, "initial-state_part_in_r²SCAN_eV": 0.25, "final-state_part_in_r²SCAN_eV": -0.09}], "in_r²SCAN": {"bader_charge_without_and_with_the_hole_e": [1.85, 1.48], "range_of_the_like_atoms'_initial-state_shifts_from_this_one_eV": [-0.06, 0.36], "correction_for_the_hole's_images_already_included_eV": 0.0}}, {"line": "N 1s", "atom": "N8", "which_is": "surface N bonded to 5 Ti, and to Si of the species", "atoms_like_it_with_itself": 1, "bond_lengths_ang": {"Ti": [2.18, 2.22, 2.22, 2.22, 2.31], "species Si": [1.82]}, "height_over_the_clean_face's_outermost_heavy_atom_ang": 0.1, "binding_energy_eV": {"r²SCAN": 397.31, "RPBE": 397.27, "PBEsol": 397.49}, "shifts": [{"from": "the substrate's own line", "eV": {"r²SCAN": 0.09, "RPBE": 0.05, "PBEsol": 0.05}, "initial-state_part_in_r²SCAN_eV": -0.04, "final-state_part_in_r²SCAN_eV": 0.13}], "in_r²SCAN": {"bader_charge_without_and_with_the_hole_e": [-2.0, -1.62], "correction_for_the_hole's_images_already_included_eV": 0.0}}, {"line": "Ti 2p3/2", "atom": "Ti9", "which_is": "surface Ti bonded to 5 N, and to Si of the species", "atoms_like_it_with_itself": 2, "bond_lengths_ang": {"N": [1.98, 2.05, 2.12, 2.14, 2.31], "species Si": [2.46]}, "height_over_the_clean_face's_outermost_heavy_atom_ang": -0.1, "binding_energy_eV": {"r²SCAN": 454.67, "RPBE": 454.66, "PBEsol": 454.64}, "shifts": [{"from": "the substrate's own line", "eV": {"r²SCAN": -0.06, "RPBE": -0.1, "PBEsol": -0.12}, "initial-state_part_in_r²SCAN_eV": -0.13, "final-state_part_in_r²SCAN_eV": 0.07}], "in_r²SCAN": {"bader_charge_without_and_with_the_hole_e": [1.76, 1.38], "range_of_the_like_atoms'_initial-state_shifts_from_this_one_eV": [0.0, 0.1], "correction_for_the_hole's_images_already_included_eV": 0.0}}], "agreement_of_the_functionals": {"shifts_whose_sign_they_agree_on": 7, "shifts_whose_sign_they_disagree_on": 0, "other_shifts_within_0.1_eV_of_zero_in_one_or_more": 2, "their_mean_span": "0.15 eV, or 5% of the shifts' mean size"}, "clean_face's_top_atoms'_binding_energies_in_r²SCAN_eV": ["N bonded to 5 Ti, 0.0 Å deep: 396.83", "Ti bonded to 5 N, 0.2 Å deep: 454.80", "N bonded to 6 Ti, 2.2 Å deep: 397.44", "Ti bonded to 6 N, 2.2 Å deep: 454.55"], "structure": {"about": "In Å, with z along the outward normal. The atoms with lines are numbered, and the rest of the species and the slab's nearest atoms follow.", "cell_ang": [[10.77, 0.0, 0.0], [0.0, 10.77, 0.0], [0.0, 0.0, 21.0]], "atoms": ["Si1 0.00 0.00 0.00", "Cl2 -6.83 -1.45 0.63", "Si3 -3.81 -6.44 0.66", "Cl4 -2.37 -4.79 0.81", "Cl5 -3.71 -7.23 2.56", "Cl6 -0.59 -1.88 0.82", "Ti7 -1.95 -4.72 -1.85", "N8 -0.71 -0.14 -1.67", "Ti9 1.54 0.31 -1.89", "Cl -5.73 -5.39 0.77", "Cl -1.28 1.51 0.83", "N 3.48 0.72 -1.82", "N 1.38 0.28 -3.93", "N -1.94 -4.69 -3.92", "N -1.51 -6.76 -1.80", "N -4.02 -5.09 -1.87", "N 1.80 -1.80 -1.84", "N 0.98 2.37 -1.81", "N -2.37 -2.62 -1.82", "N 0.14 -4.29 -1.77", "Ti -2.84 -0.55 -1.93", "Ti -0.67 -0.14 -3.89", "Ti -0.30 -2.31 -1.87", "Ti -1.13 2.03 -1.87", "Ti -6.86 -1.41 -1.67", "Ti -3.62 -7.20 -1.85", "Ti -6.08 -5.51 -1.86", "Ti 3.46 0.68 -3.96", "Ti 1.81 -1.77 -3.92", "Ti 3.05 2.81 -1.94", "Ti 0.96 2.33 -3.93", "Ti -1.54 -6.77 -3.92", "Ti -4.00 -5.12 -3.94", "Ti 0.12 -4.26 -3.92", "Ti -2.34 -2.63 -3.94"]}, "run_times": ["the ground state of a slab in VASP, in PBEsol and then RPBE and then r²SCAN (112 atoms): 2,848 s on 16 vCPUs (AMD EPYC).", "a core hole of a slab in VASP, in PBEsol and then RPBE and then r²SCAN, 9 runs (112 atoms): 2,104 to 3,452 s each on 16 vCPUs (AMD EPYC, Intel Xeon)."]}